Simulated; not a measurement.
{"formula": "Zr3Al", "space_group": "Pm-3m", "property": "relaxed structure and ground state", "method": {"name": "revPBE", "program": "dft", "in_general": "The crystal is relaxed with density functional theory in a plane-wave PAW code, using revPBE, a GGA functional, with spin. DFT starts from a learned potential's guess (PET-MAD or PET-OMat) where that lies near the starting structure, and from the starting structure too where the guess goes far. A few collinear magnetic orders are tried wherever a moment survives, and the relaxation keeps the starting symmetry unless such an order lowers it. All this is at 0 K, for perfectly ordered crystals, without zero-point energy, spin–orbit coupling, a Hubbard U or long-range dispersion forces."}, "structure": {"cell": {"a": 4.404}, "sites": [["Zr", "3c", 0, 0.5, 0.5], ["Al", "1a", 0, 0, 0]], "relaxed_in": "revPBE", "starting_structure": "a calculated one from the Materials Project", "before_relaxation": {"space_group": "Pm-3m", "cell": {"a": 4.377}, "sites": [["Zr", "3c", 0, 0.5, 0.5], ["Al", "1a", 0, 0, 0]]}}, "values": {"volume_Å3_per_atom": 21.35, "density_g_per_cm3": 5.85, "formation_energy_eV_per_atom": -0.295, "band_gap_eV": 0.0, "magnetic_order": "none"}, "notes_on_the_results": {"notes": ["Relaxed Zr₃Al: space group Pm-3m, 4 atoms in the primitive cell, 21.35 Å³ per atom, 5.85 g/cm³", "Neighbours: Zr has 8 Zr at 3.11 Å and 4 Al at 3.11 Å [cuboctahedron]. Al has 12 Zr at 3.11 Å [cuboctahedron].", "Formation energy: −0.295 eV per atom, from hcp Zr (space group P6_3/mmc) and fcc Al (space group Fm-3m).", "Magnetism: no moments. No lower state came from starting with parallel spins.", "Band gap (revPBE): none, so it is a metal. The density of states at the Fermi level, averaged over about 0.1 eV, is 0.73 per eV per atom."]}, "run_times": {"this_calculation": ["revPBE single point, 4 runs (4 atoms): from 3 s (108 k-points, spin-polarised) to 5 s (500 k-points, spin-polarised, light settings) on 4 vCPUs (AMD EPYC), summing to 15 s.", "revPBE relaxation, 2 runs (4 atoms, 4 steps): 8 s (500 k-points) and 10 s (2,916 k-points) on 4 vCPUs (AMD EPYC).", "revPBE single point with band energies (4 atoms, 500 k-points, bands at 118 k-points): 3 s on 4 vCPUs (AMD EPYC).", "Together these used 2.4 vCPU-minutes."]}}